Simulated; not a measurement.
{"series": "Permittivity and gap: perovskite ASnO₃, as a (001) film at +3% biaxial strain", "what_changes": "A", "about": "These values are gathered from the members' own records, and the series may have further members that aren't given here. A pair of members is compared in the methods that have both. The methods disagree on it if two put it in opposite orders, each by more than any stated margin, and it's otherwise too close to tell if one is within that margin. Signs are counted likewise. A percentage is null where the mean size is within the margin. Agreement between methods doesn't show that they're right.", "quantities": [{"quantity": "1000 over the static permittivity normal to the film", "methods_and_checks": ["DFT in VASP at 0 K, in small ordered cells, from structures that the learned potential PET-MAD proposed. Each functional has its own relaxations. A ferroelectric cell's permittivity is that of one frozen domain. So a dopant or strain that makes it more polar can lower it here, and yet raise it at room temperature, by bringing the Curie point nearer. No such permittivity has a check against measurements. Of the checks against measurements that bear on such cells, r²SCAN+rVV10 passed 2 and missed 1, as the members' records say."], "members": [{"member": "Ba", "note": "Its own record lists a doubt.", "r²SCAN+rVV10": 58.3, "PBEsol": 51.6, "LDA": 55.1}, {"member": "Sr", "r²SCAN+rVV10": 64.5, "PBEsol": 58.7, "LDA": 63.0}], "agreement": {"margin": 0.6, "all methods": {"on_each_member's_sign": {"agree": 2, "disagree": 0}, "on_each_pair's_order": {"agree": 1, "disagree": 0}}, "PBEsol against r²SCAN+rVV10": {"on_each_member's_sign": {"agree": 2, "disagree": 0}, "on_each_pair's_order": {"agree": 1, "disagree": 0}, "mean_difference": -6.25, "mean_absolute_difference_as_percent_of_the_mean_size": 10.2, "mean_absolute_difference_in_changes_between_members_as_percent_of_their_mean_size": 14.5}, "LDA against r²SCAN+rVV10": {"on_each_member's_sign": {"agree": 2, "disagree": 0}, "on_each_pair's_order": {"agree": 1, "disagree": 0}, "mean_difference": -2.35, "mean_absolute_difference_as_percent_of_the_mean_size": 3.8, "mean_absolute_difference_in_changes_between_members_as_percent_of_their_mean_size": 27.4}}}, {"quantity": "1000 over the mean static permittivity", "methods_and_checks": ["DFT in VASP at 0 K, in small ordered cells, from structures that the learned potential PET-MAD proposed. Each functional has its own relaxations. A ferroelectric cell's permittivity is that of one frozen domain. So a dopant or strain that makes it more polar can lower it here, and yet raise it at room temperature, by bringing the Curie point nearer. No such permittivity has a check against measurements. Of the checks against measurements that bear on such cells, r²SCAN+rVV10 passed 2 and missed 1, as the members' records say."], "members": [{"member": "Ba", "note": "Its own record lists a doubt.", "r²SCAN+rVV10": 42.1, "PBEsol": 39.5, "LDA": 42.7}, {"member": "Sr", "r²SCAN+rVV10": 53.2, "PBEsol": 50.7, "LDA": 55.1}], "agreement": {"margin": 0.6, "all methods": {"on_each_member's_sign": {"agree": 2, "disagree": 0}, "on_each_pair's_order": {"agree": 1, "disagree": 0}}, "PBEsol against r²SCAN+rVV10": {"on_each_member's_sign": {"agree": 2, "disagree": 0}, "on_each_pair's_order": {"agree": 1, "disagree": 0}, "mean_difference": -2.55, "mean_absolute_difference_as_percent_of_the_mean_size": 5.4, "mean_absolute_difference_in_changes_between_members_as_percent_of_their_mean_size": 0.9}, "LDA against r²SCAN+rVV10": {"on_each_member's_sign": {"agree": 2, "disagree": 0}, "on_each_pair's_order": {"agree": 1, "disagree": 0}, "mean_difference": 1.25, "mean_absolute_difference_as_percent_of_the_mean_size": 2.6, "mean_absolute_difference_in_changes_between_members_as_percent_of_their_mean_size": 11.7}}}, {"quantity": "the permittivity between fields of ±1 MV/cm normal to the film", "methods_and_checks": ["DFT in VASP at 0 K, in small ordered cells, from structures that the learned potential PET-MAD proposed. Each functional has its own relaxations. For such cells it has no check against measurements."], "members": [{"member": "Ba", "note": "Its own record lists a doubt.", "r²SCAN+rVV10": 17.1, "PBEsol": 19.4, "LDA": 18.2}, {"member": "Sr", "r²SCAN+rVV10": 15.6, "PBEsol": 16.9, "LDA": 15.8}], "agreement": {"margin": 0.5, "all methods": {"on_each_member's_sign": {"agree": 2, "disagree": 0}, "on_each_pair's_order": {"agree": 1, "disagree": 0}}, "PBEsol against r²SCAN+rVV10": {"on_each_member's_sign": {"agree": 2, "disagree": 0}, "on_each_pair's_order": {"agree": 1, "disagree": 0}, "mean_difference": 1.8, "mean_absolute_difference_as_percent_of_the_mean_size": 11.0, "mean_absolute_difference_in_changes_between_members_as_percent_of_their_mean_size": 66.7}, "LDA against r²SCAN+rVV10": {"on_each_member's_sign": {"agree": 2, "disagree": 0}, "on_each_pair's_order": {"agree": 1, "disagree": 0}, "mean_difference": 0.65, "mean_absolute_difference_as_percent_of_the_mean_size": 4.0, "mean_absolute_difference_in_changes_between_members_as_percent_of_their_mean_size": 60.0}}}, {"quantity": "the gap, in eV", "methods_and_checks": ["DFT in VASP at 0 K, in small ordered cells, from structures that the learned potential PET-MAD proposed. Each functional has its own relaxations, but for the hybrids and any G₀W₀, which are on the r²SCAN+rVV10 structures. Of the checks against measurements that bear on such cells, HSE06 passed 1 and missed none, as the members' records say."], "members": [{"member": "Ba", "note": "Its own record lists a doubt.", "r²SCAN+rVV10": 1.11, "PBEsol": 0.76, "LDA": 0.96, "HSE06": 2.09, "dielectric-dependent hybrid": 2.21}, {"member": "Sr", "r²SCAN+rVV10": 2.28, "PBEsol": 1.7, "LDA": 1.93, "HSE06": 3.21, "dielectric-dependent hybrid": 3.64}], "agreement": {"margin": 0.02, "all methods": {"on_each_member's_sign": {"agree": 2, "disagree": 0}, "on_each_pair's_order": {"agree": 1, "disagree": 0}}, "PBEsol against r²SCAN+rVV10": {"on_each_member's_sign": {"agree": 2, "disagree": 0}, "on_each_pair's_order": {"agree": 1, "disagree": 0}, "mean_difference": -0.465, "mean_absolute_difference_as_percent_of_the_mean_size": 27.4, "mean_absolute_difference_in_changes_between_members_as_percent_of_their_mean_size": 19.7}, "LDA against r²SCAN+rVV10": {"on_each_member's_sign": {"agree": 2, "disagree": 0}, "on_each_pair's_order": {"agree": 1, "disagree": 0}, "mean_difference": -0.25, "mean_absolute_difference_as_percent_of_the_mean_size": 14.7, "mean_absolute_difference_in_changes_between_members_as_percent_of_their_mean_size": 17.1}, "HSE06 against r²SCAN+rVV10": {"on_each_member's_sign": {"agree": 2, "disagree": 0}, "on_each_pair's_order": {"agree": 1, "disagree": 0}, "mean_difference": 0.955, "mean_absolute_difference_as_percent_of_the_mean_size": 56.3, "mean_absolute_difference_in_changes_between_members_as_percent_of_their_mean_size": 4.3}, "dielectric-dependent hybrid against r²SCAN+rVV10": {"on_each_member's_sign": {"agree": 2, "disagree": 0}, "on_each_pair's_order": {"agree": 1, "disagree": 0}, "mean_difference": 1.23, "mean_absolute_difference_as_percent_of_the_mean_size": 72.6, "mean_absolute_difference_in_changes_between_members_as_percent_of_their_mean_size": 22.2}}}]}